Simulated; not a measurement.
{"material": "amorphous As₂₉Ag₂₂Ge₁₉Se₃₀", "nominal_atomic_percent": {"Ag": 22.0, "As": 29.0, "Ge": 19.0, "Se": 30.0}, "how_its_cells_were_made": "The learned potential PET-MAD-S 1.6 cooled 6 melts of about 100 atoms (starting temperature 900 to 1100 K) at 7.4 to 8.7 K/ps, under 1 GPa and with its pressure corrected to DFT's, to 45% of their starting temperature, and then to 300 K in a few ps. VASP, in r²SCAN+rVV10 without spin, then relaxed each glass's atoms and volume at 0 K. The melts were cooled under a load, which was chosen to bring six trial glasses near their measured densities. So fast a quench leaves more disorder than a real glass has, and the composition may really crystallise or unmix.", "cell": "Number 5 of 6. One cell's values scatter about the glass's.", "atoms_in_the_cell": {"Ag": 22, "As": 28, "Ge": 19, "Se": 30}, "structure": {"method": "A learned potential's quench, last relaxed in r²SCAN+rVV10 by our DFT code.", "cubic_cell_side_angstrom": 13.368, "positions_angstrom": {"Ag": [[7.44, 7.64, 13.0], [11.32, 1.21, 6.79], [10.83, 9.12, 12.83], [10.74, 9.95, 8.61], [12.61, 8.89, 1.79], [3.3, 5.16, 5.83], [13.08, 2.46, 8.56], [12.5, 4.19, 0.74], [3.26, 12.32, 11.47], [12.55, 7.63, 8.5], [5.98, 6.87, 4.8], [2.52, 9.81, 5.69], [9.46, 5.55, 7.95], [11.16, 5.59, 2.76], [7.2, 11.87, 7.06], [9.33, 8.93, 4.6], [6.7, 2.1, 2.25], [12.97, 2.11, 3.7], [3.39, 7.69, 7.39], [2.03, 1.62, 9.98], [2.86, 13.33, 5.92], [5.43, 4.07, 3.99]], "As": [[8.91, 0.93, 9.77], [7.57, 10.79, 4.62], [6.41, 10.67, 0.12], [10.54, 13.19, 11.24], [8.74, 10.6, 0.99], [1.36, 11.95, 13.12], [8.32, 12.23, 2.76], [10.82, 11.15, 5.34], [7.9, 2.71, 11.19], [6.93, 12.81, 9.8], [5.39, 10.02, 3.75], [5.05, 11.71, 1.95], [9.68, 7.08, 0.84], [0.36, 13.32, 6.83], [11.9, 4.77, 10.06], [7.29, 8.96, 7.67], [1.59, 0.59, 3.74], [2.51, 0.71, 1.5], [0.82, 12.61, 9.08], [7.89, 1.39, 13.33], [13.21, 10.22, 12.09], [3.06, 11.44, 9.14], [2.1, 9.18, 9.22], [10.59, 12.88, 3.55], [10.7, 3.73, 6.6], [13.28, 11.13, 5.82], [13.19, 10.31, 9.51], [0.94, 4.51, 10.69]], "Ge": [[6.96, 1.08, 6.55], [0.58, 6.61, 11.97], [12.9, 7.07, 6.05], [3.0, 5.8, 1.54], [1.75, 8.72, 11.65], [8.45, 8.54, 2.28], [1.05, 2.53, 0.64], [2.97, 10.65, 1.04], [6.07, 5.7, 10.9], [8.4, 4.71, 1.03], [6.73, 12.8, 12.32], [5.83, 1.63, 10.35], [5.02, 3.77, 7.14], [9.42, 3.49, 4.49], [1.42, 3.78, 7.17], [0.52, 11.81, 3.54], [7.8, 8.45, 9.99], [11.93, 1.8, 10.73], [4.17, 2.56, 1.81]], "Se": [[3.44, 8.58, 13.29], [5.89, 7.0, 7.32], [5.71, 8.27, 11.07], [12.85, 4.55, 5.65], [8.19, 1.42, 4.4], [11.79, 7.14, 11.01], [3.12, 3.83, 13.24], [9.22, 10.13, 10.8], [6.16, 5.19, 0.1], [7.43, 3.31, 7.6], [10.98, 3.67, 12.0], [0.4, 6.47, 1.01], [6.01, 8.04, 2.45], [2.8, 4.02, 3.38], [10.84, 3.03, 2.62], [9.46, 8.09, 7.09], [10.13, 0.61, 0.13], [7.8, 5.1, 3.61], [4.72, 0.84, 12.37], [12.03, 11.59, 2.02], [4.15, 11.34, 7.0], [0.47, 1.15, 12.05], [1.82, 7.28, 5.24], [8.55, 6.2, 10.35], [1.6, 5.75, 8.75], [4.79, 1.81, 5.62], [4.13, 2.97, 9.38], [11.59, 7.72, 4.06], [10.03, 12.28, 7.27], [1.79, 9.83, 2.99]]}}, "density": {"method": "The volume that VASP's r²SCAN+rVV10 gave after the learned potential's quench.", "known_error": "It was about 4% under the measured density in 32 chalcogenide glasses and films.", "g_per_cm3": 5.71}, "thermal_conductivity": {"method": "Calculated by the harmonic theory of Allen and Feldman, in r²SCAN+rVV10 without spin, by our plane-wave PAW DFT code. That relaxed the cell's atoms again at its volume, to 0.003 eV/Å, and found its force constants by perturbation theory, at 420 eV and Γ. They were interpolated to 4×4×4 wavevectors, with the long-ranged forces of the Born charges. A mode's diffusivity sums its couplings to the others by the heat flux, and we gave that sum's delta function a Gaussian's standard deviation of 0.41 meV, which is four spacings of the lower half of the modes. The modes have Bose–Einstein statistics, and the structure is frozen at every temperature. Anharmonicity, the long free paths of sound waves, any electrons' heat and a film's interfaces are left out.", "known_error": "It usually reads low, and it failed its check on changes. For about 35 chalcogenide glasses and films at room temperature, it gave a median of about 0.75 of the measured value, and 0.6 to 1.15 for eight in ten. Most bulk selenides read about 0.7, as did Ge₂Sb₂Te₅, the best-measured film, while one laboratory's films and two Te-rich glasses mostly read high. It followed the changes among bulk Ge–Ga–Se glasses, but among like tellurides it did worse than assuming none. Other temperatures are unchecked, and many such glasses soften or crystallise below 600 K.", "at_300_k_w_per_m_k": 0.189, "along_x_y_and_z_at_300_k_w_per_m_k": [0.198, 0.169, 0.199], "by_temperature_w_per_m_k": {"100 K": 0.169, "150 K": 0.18, "200 K": 0.185, "250 K": 0.187, "300 K": 0.189, "400 K": 0.19, "500 K": 0.191, "600 K": 0.191}}, "dielectric_response": {"method": "Perturbation theory in r²SCAN+rVV10 by our DFT code, on one shifted k-point, with the ions' part from the harmonic modes at Γ. One soft mode can dominate that part in a cell.", "known_error": "These weren't checked against measurements, and defect levels in a quenched cell's gap can inflate them. In 99 chalcogenide cells the electronic constant was a median 6% above that of a method in VASP, and the static one 9%. In this cell, the program warned that the k-points may be too few for this response.", "electronic_dielectric_constant": 16.2, "static_dielectric_constant": 24.1, "mean_born_charges_e": {"Ag": 1.12, "As": -0.03, "Ge": 1.91, "Se": -2.0}}, "run_times": ["r²SCAN+rVV10 relaxation, perturbation theory with a field and Allen–Feldman sums in our DFT code (99 atoms): 3,661 s on 16 vCPUs (AMD EPYC)."]}